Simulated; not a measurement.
{"material": "amorphous Sc₀.₉B₀.₁O₁.₅ on GaN", "family": "amorphous insulators on GaN and silicon carbide", "design": {"channel": "GaN", "host": "Sc", "guest": "B", "share": 0.1, "nitrogen": 0}, "what": "one periodic stack of amorphous Sc₀.₉B₀.₁O₁.₅ and GaN(0001), with two interfaces", "formula": "Ga120Sc41B5H18N120O78", "method": "Quenched from the melt with the learned potential PET-MAD, and partly relaxed in r²SCAN with the channel's inner planes held. The barriers use this stack's line-up, HSE06 edges for the channel, and dielectric-dependent PBE0 edges for the vibrating glass. The channel is two mirrored halves, whose backs are capped with hydrogen and face each other across a gap.", "check_against_measurements": {"summary": "Barriers for holes were compared with 18 photoemission values from three groups, mostly of simple oxides on GaN. A change of insulator within one group's values was 0.63 eV off, against 1.03 eV for predicting no change, but among the metal oxides alone it was hardly better than predicting no change. Barriers for electrons failed the same check (1.6 eV off, no better than no change), and oxynitrides, the interface's own dipole and the other properties are unchecked.", "properties": {"barrier for holes": {"bar": "missed, with an error in a change of 0.63 eV, where 0.5 was allowed and predicting no change gives 1.03", "least_change_taken_as_resolved": "0.65 eV"}}, "failed": {"barrier for electrons": "an error in a change of 1.63 eV, against a bar of 0.50 and 1.60 for predicting no change"}}, "known_limit": "Against 12 measured cases on GaN and SiC, ten of this method's conduction edges were within about 0.8 eV, as often high as low. MgO's was about 3 eV too low, and that of an oxide of Al and Ti 1.5 eV too high. So a change in the barrier for electrons between insulators was no better than predicting none.", "caveats": ["By our own rule, a cell is partly crystallised if its cations' strongest Bragg peak is over half a perfect crystal's. Glassy ones have 0.15 to 0.4 of it, and some lie between.", "The hybrid's gaps of these glasses can miss those of real films by about 2 eV either way. Silica's is 9.9 eV against a measured 8.9 (Afanas'ev and Stesmans, 2000), and MgO's barriers on GaN are 2.3 eV for holes and 0.1 for electrons, against a measured 1.2 and 2.8 (Supardan and colleagues, 2019)."], "quench_ps": 13.8, "partly_crystallised": false, "strongest_bragg_peak_of_the_cations": 0.315, "barriers_ev": {"electrons": 1.499, "holes": 1.396}, "r2scan_gap_at_one_k_point_ev": 2.076, "largest_force_left_ev_angstrom": 0.064, "structure_from_learned_potential": {"lattice_angstrom": [[9.567, 5.524, 0.0], [-9.567, 5.524, 0.0], [0.0, 0.0, 46.522]], "sites_fractional": [["Ga", 0.0, 0.4973, 0.6027], ["Ga", 0.165, 0.833, 0.6027], ["Ga", 0.0013, 0.9985, 0.6029], ["Ga", 0.1674, 0.3321, 0.6023], ["Ga", 0.3297, 0.6611, 0.6006], ["Ga", 0.335, 0.1663, 0.6051], ["Ga", 0.5004, 0.4983, 0.6024], ["Ga", 0.6677, 0.8324, 0.6035], ["Ga", 0.5011, 0.9973, 0.6034], ["Ga", 0.6653, 0.3273, 0.6026], ["Ga", 0.8338, 0.6664, 0.6002], ["Ga", 0.8341, 0.1643, 0.6039], ["N", 0.1635, 0.665, 0.5886], ["N", 0.3352, 0.0004, 0.5898], ["N", 0.1691, 0.1669, 0.5901], ["N", 0.3337, 0.4974, 0.5883], ["N", 0.4984, 0.8292, 0.5898], ["N", 0.5, 0.3301, 0.5892], ["N", 0.6647, 0.6661, 0.5884], ["N", 0.8349, 0.9996, 0.5893], ["N", 0.6668, 0.162, 0.5893], ["N", 0.8337, 0.4958, 0.5895], ["N", 0.0012, 0.8328, 0.588], ["N", 0.9997, 0.3305, 0.5893], ["Ga", 0.1657, 0.6667, 0.5469], ["Ga", 0.3339, 0.0007, 0.5478], ["Ga", 0.1674, 0.1667, 0.5477], ["Ga", 0.3336, 0.4994, 0.5467], ["Ga", 0.5003, 0.8333, 0.5473], ["Ga", 0.4996, 0.3324, 0.5475], ["Ga", 0.6658, 0.6668, 0.547], ["Ga", 0.8337, 0.0002, 0.5475], ["Ga", 0.6668, 0.1659, 0.5474], ["Ga", 0.8335, 0.499, 0.5471], ["Ga", 0.0007, 0.8338, 0.5467], ["Ga", 0.9996, 0.3325, 0.5473], ["N", 0.0, 0.5, 0.5335], ["N", 0.1667, 0.8333, 0.5335], ["N", 0.0, 0.0, 0.5335], ["N", 0.1667, 0.3333, 0.5335], ["N", 0.3333, 0.6667, 0.5335], ["N", 0.3333, 0.1667, 0.5335], ["N", 0.5, 0.5, 0.5335], ["N", 0.6667, 0.8333, 0.5335], ["N", 0.5, 0.0, 0.5335], ["N", 0.6667, 0.3333, 0.5335], ["N", 0.8333, 0.6667, 0.5335], ["N", 0.8333, 0.1667, 0.5335], ["Ga", 0.0, 0.5, 0.4914], ["Ga", 0.1667, 0.8333, 0.4914], ["Ga", 0.0, 0.0, 0.4914], ["Ga", 0.1667, 0.3333, 0.4914], ["Ga", 0.3333, 0.6667, 0.4914], ["Ga", 0.3333, 0.1667, 0.4914], ["Ga", 0.5, 0.5, 0.4914], ["Ga", 0.6667, 0.8333, 0.4914], ["Ga", 0.5, 0.0, 0.4914], ["Ga", 0.6667, 0.3333, 0.4914], ["Ga", 0.8333, 0.6667, 0.4914], ["Ga", 0.8333, 0.1667, 0.4914], ["N", 0.1667, 0.6667, 0.4777], ["N", 0.3333, 1.0, 0.4777], ["N", 0.1667, 0.1667, 0.4777], ["N", 0.3333, 0.5, 0.4777], ["N", 0.5, 0.8333, 0.4777], ["N", 0.5, 0.3333, 0.4777], ["N", 0.6667, 0.6667, 0.4777], ["N", 0.8333, 1.0, 0.4777], ["N", 0.6667, 0.1667, 0.4777], ["N", 0.8333, 0.5, 0.4777], ["N", 0.0, 0.8333, 0.4777], ["N", 1.0, 0.3333, 0.4777], ["Ga", 0.1667, 0.6667, 0.4356], ["Ga", 0.3333, 1.0, 0.4356], ["Ga", 0.1667, 0.1667, 0.4356], ["Ga", 0.3333, 0.5, 0.4356], ["Ga", 0.5, 0.8333, 0.4356], ["Ga", 0.5, 0.3333, 0.4356], ["Ga", 0.6667, 0.6667, 0.4356], ["Ga", 0.8333, 1.0, 0.4356], ["Ga", 0.6667, 0.1667, 0.4356], ["Ga", 0.8333, 0.5, 0.4356], ["Ga", 0.0, 0.8333, 0.4356], ["Ga", 1.0, 0.3333, 0.4356], ["N", 0.0, 0.5, 0.4219], ["N", 0.1667, 0.8333, 0.4219], ["N", 0.0, 0.0, 0.4219], ["N", 0.1667, 0.3333, 0.4219], ["N", 0.3333, 0.6667, 0.4219], ["N", 0.3333, 0.1667, 0.4219], ["N", 0.5, 0.5, 0.4219], ["N", 0.6667, 0.8333, 0.4219], ["N", 0.5, 0.0, 0.4219], ["N", 0.6667, 0.3333, 0.4219], ["N", 0.8333, 0.6667, 0.4219], ["N", 0.8333, 0.1667, 0.4219], ["Ga", 0.0, 0.5, 0.3798], ["Ga", 0.1667, 0.8333, 0.3798], ["Ga", 0.0, 0.0, 0.3798], ["Ga", 0.1667, 0.3333, 0.3798], ["Ga", 0.3333, 0.6667, 0.3798], ["Ga", 0.3333, 0.1667, 0.3798], ["Ga", 0.5, 0.5, 0.3798], ["Ga", 0.6667, 0.8333, 0.3798], ["Ga", 0.5, 0.0, 0.3798], ["Ga", 0.6667, 0.3333, 0.3798], ["Ga", 0.8333, 0.6667, 0.3798], ["Ga", 0.8333, 0.1667, 0.3798], ["N", 0.1667, 0.6667, 0.366], ["N", 0.3333, 1.0, 0.366], ["N", 0.1667, 0.1667, 0.366], ["N", 0.3333, 0.5, 0.366], ["N", 0.5, 0.8333, 0.366], ["N", 0.5, 0.3333, 0.366], ["N", 0.6667, 0.6667, 0.366], ["N", 0.8333, 1.0, 0.366], ["N", 0.6667, 0.1667, 0.366], ["N", 0.8333, 0.5, 0.366], ["N", 0.0, 0.8333, 0.366], ["N", 1.0, 0.3333, 0.366], ["H", 0.3333, 1.0, 0.3441], ["H", 0.1667, 0.1667, 0.3441], ["H", 0.3333, 0.5, 0.3441], ["H", 0.5, 0.8333, 0.3441], ["H", 0.6667, 0.6667, 0.3441], ["H", 0.6667, 0.1667, 0.3441], ["H", 0.8333, 0.5, 0.3441], ["H", 0.0, 0.8333, 0.3441], ["H", 1.0, 0.3333, 0.3441], ["Ga", 0.0024, 0.5066, 0.0], ["Ga", 0.1699, 0.8392, 0.9993], ["Ga", 0.0013, 0.0014, 0.9998], ["Ga", 0.1677, 0.3339, 0.0012], ["Ga", 0.3395, 0.6687, 0.0005], ["Ga", 0.3354, 0.1686, 0.9988], ["Ga", 0.5017, 0.5023, 0.0011], ["Ga", 0.6692, 0.8373, 0.9989], ["Ga", 0.5017, 0.0015, 0.9995], ["Ga", 0.6655, 0.3343, 0.9985], ["Ga", 0.8348, 0.6708, 0.9991], ["Ga", 0.8366, 0.1721, 0.0009], ["N", 0.1713, 0.6717, 0.0133], ["N", 0.3366, 0.003, 0.0137], ["N", 0.1687, 0.1674, 0.0135], ["N", 0.3345, 0.5008, 0.0145], ["N", 0.5035, 0.8368, 0.0136], ["N", 0.5003, 0.3343, 0.0138], ["N", 0.6682, 0.671, 0.0137], ["N", 0.8363, 0.0042, 0.0137], ["N", 0.6679, 0.1701, 0.0135], ["N", 0.8327, 0.5017, 0.0127], ["N", 0.0013, 0.8339, 0.0138], ["N", 0.0025, 0.339, 0.0141], ["Ga", 0.1675, 0.6677, 0.0554], ["Ga", 0.3338, 0.0004, 0.0555], ["Ga", 0.1673, 0.1663, 0.0555], ["Ga", 0.3337, 0.5002, 0.0561], ["Ga", 0.5009, 0.8342, 0.0556], ["Ga", 0.4999, 0.3329, 0.0555], ["Ga", 0.6672, 0.6677, 0.0555], ["Ga", 0.8338, 0.0003, 0.0556], ["Ga", 0.6665, 0.1673, 0.0555], ["Ga", 0.8329, 0.5001, 0.0552], ["Ga", 0.0002, 0.8331, 0.0555], ["Ga", 0.0003, 0.3342, 0.0559], ["N", 0.0, 0.5, 0.0696], ["N", 0.1667, 0.8333, 0.0696], ["N", 0.0, 0.0, 0.0696], ["N", 0.1667, 0.3333, 0.0696], ["N", 0.3333, 0.6667, 0.0696], ["N", 0.3333, 0.1667, 0.0696], ["N", 0.5, 0.5, 0.0696], ["N", 0.6667, 0.8333, 0.0696], ["N", 0.5, 0.0, 0.0696], ["N", 0.6667, 0.3333, 0.0696], ["N", 0.8333, 0.6667, 0.0696], ["N", 0.8333, 0.1667, 0.0696], ["Ga", 0.0, 0.5, 0.1117], ["Ga", 0.1667, 0.8333, 0.1117], ["Ga", 0.0, 0.0, 0.1117], ["Ga", 0.1667, 0.3333, 0.1117], ["Ga", 0.3333, 0.6667, 0.1117], ["Ga", 0.3333, 0.1667, 0.1117], ["Ga", 0.5, 0.5, 0.1117], ["Ga", 0.6667, 0.8333, 0.1117], ["Ga", 0.5, 0.0, 0.1117], ["Ga", 0.6667, 0.3333, 0.1117], ["Ga", 0.8333, 0.6667, 0.1117], ["Ga", 0.8333, 0.1667, 0.1117], ["N", 0.1667, 0.6667, 0.1254], ["N", 0.3333, 1.0, 0.1254], ["N", 0.1667, 0.1667, 0.1254], ["N", 0.3333, 0.5, 0.1254], ["N", 0.5, 0.8333, 0.1254], ["N", 0.5, 0.3333, 0.1254], ["N", 0.6667, 0.6667, 0.1254], ["N", 0.8333, 1.0, 0.1254], ["N", 0.6667, 0.1667, 0.1254], ["N", 0.8333, 0.5, 0.1254], ["N", 0.0, 0.8333, 0.1254], ["N", 1.0, 0.3333, 0.1254], ["Ga", 0.1667, 0.6667, 0.1675], ["Ga", 0.3333, 1.0, 0.1675], ["Ga", 0.1667, 0.1667, 0.1675], ["Ga", 0.3333, 0.5, 0.1675], ["Ga", 0.5, 0.8333, 0.1675], ["Ga", 0.5, 0.3333, 0.1675], ["Ga", 0.6667, 0.6667, 0.1675], ["Ga", 0.8333, 1.0, 0.1675], ["Ga", 0.6667, 0.1667, 0.1675], ["Ga", 0.8333, 0.5, 0.1675], ["Ga", 0.0, 0.8333, 0.1675], ["Ga", 1.0, 0.3333, 0.1675], ["N", 0.0, 0.5, 0.1812], ["N", 0.1667, 0.8333, 0.1812], ["N", 0.0, 0.0, 0.1812], ["N", 0.1667, 0.3333, 0.1812], ["N", 0.3333, 0.6667, 0.1812], ["N", 0.3333, 0.1667, 0.1812], ["N", 0.5, 0.5, 0.1812], ["N", 0.6667, 0.8333, 0.1812], ["N", 0.5, 0.0, 0.1812], ["N", 0.6667, 0.3333, 0.1812], ["N", 0.8333, 0.6667, 0.1812], ["N", 0.8333, 0.1667, 0.1812], ["Ga", 0.0, 0.5, 0.2233], ["Ga", 0.1667, 0.8333, 0.2233], ["Ga", 0.0, 0.0, 0.2233], ["Ga", 0.1667, 0.3333, 0.2233], ["Ga", 0.3333, 0.6667, 0.2233], ["Ga", 0.3333, 0.1667, 0.2233], ["Ga", 0.5, 0.5, 0.2233], ["Ga", 0.6667, 0.8333, 0.2233], ["Ga", 0.5, 0.0, 0.2233], ["Ga", 0.6667, 0.3333, 0.2233], ["Ga", 0.8333, 0.6667, 0.2233], ["Ga", 0.8333, 0.1667, 0.2233], ["N", 0.1667, 0.6667, 0.2371], ["N", 0.3333, 1.0, 0.2371], ["N", 0.1667, 0.1667, 0.2371], ["N", 0.3333, 0.5, 0.2371], ["N", 0.5, 0.8333, 0.2371], ["N", 0.5, 0.3333, 0.2371], ["N", 0.6667, 0.6667, 0.2371], ["N", 0.8333, 1.0, 0.2371], ["N", 0.6667, 0.1667, 0.2371], ["N", 0.8333, 0.5, 0.2371], ["N", 0.0, 0.8333, 0.2371], ["N", 1.0, 0.3333, 0.2371], ["H", 0.3333, 1.0, 0.259], ["H", 0.1667, 0.1667, 0.259], ["H", 0.3333, 0.5, 0.259], ["H", 0.5, 0.8333, 0.259], ["H", 0.6667, 0.6667, 0.259], ["H", 0.6667, 0.1667, 0.259], ["H", 0.8333, 0.5, 0.259], ["H", 0.0, 0.8333, 0.259], ["H", 1.0, 0.3333, 0.259], ["O", 0.1783, 0.8415, 0.6421], ["Sc", 0.6717, 0.4854, 0.7208], ["Sc", 0.6585, 0.5113, 0.9397], ["O", 0.6976, 0.8248, 0.7604], ["O", 0.0191, 0.5214, 0.9598], ["Sc", 0.347, 0.3071, 0.7697], ["Sc", 0.9852, 0.1375, 0.7175], ["O", 0.4028, 0.4455, 0.9009], ["O", 0.6988, 0.0255, 0.8191], ["O", 0.8456, 0.1937, 0.961], ["B", 0.6969, 0.6379, 0.8334], ["Sc", 0.1547, 0.5807, 0.8784], ["Sc", 0.1571, 0.9843, 0.6693], ["O", 0.3482, 0.0805, 0.9048], ["O", 0.5739, 0.5941, 0.8472], ["Sc", 0.1654, 0.9653, 0.7668], ["Sc", 0.3504, 0.3716, 0.6709], ["O", 0.5029, 0.982, 0.6438], ["Sc", 0.8382, 0.8496, 0.9355], ["O", 0.1391, 0.1499, 0.91], ["Sc", 0.2823, 0.9192, 0.875], ["O", 0.1822, 0.2567, 0.7412], ["O", 0.5902, 0.273, 0.8001], ["O", 0.2781, 0.6291, 0.6405], ["O", 0.9907, 0.8595, 0.6925], ["O", 0.0301, 0.4745, 0.6436], ["O", 0.1858, 0.3801, 0.6426], ["O", 0.4791, 0.7772, 0.797], ["O", 0.7102, 0.6555, 0.6934], ["O", 0.5411, 0.8276, 0.8698], ["Sc", 0.1992, 0.6885, 0.9424], ["O", 0.8248, 0.6824, 0.8463], ["O", 0.4991, 0.4834, 0.6415], ["O", 0.1645, 0.3396, 0.9613], ["O", 0.2324, 0.8486, 0.7548], ["O", 0.953, 0.3089, 0.8985], ["O", 0.1602, 0.2409, 0.8521], ["Sc", 0.6448, 0.0394, 0.8665], ["O", 0.3167, 0.5782, 0.8556], ["Sc", 0.8445, 0.3318, 0.6723], ["Sc", 0.7663, 0.2684, 0.8076], ["O", 0.9863, 0.9583, 0.75], ["O", 0.5232, 0.0153, 0.9595], ["O", 0.8517, 0.056, 0.8557], ["Sc", 0.8382, 0.8073, 0.7228], ["O", 0.1821, 0.1647, 0.6961], ["Sc", 0.6398, 0.9562, 0.7763], ["O", 0.2679, 0.1346, 0.7981], ["O", 0.82, 0.9695, 0.6969], ["O", 0.8744, 0.4878, 0.8042], ["Sc", 0.6778, 0.5021, 0.6614], ["Sc", 0.5298, 0.6485, 0.8847], ["O", 0.3562, 0.4517, 0.7969], ["Sc", 0.7089, 0.4766, 0.7804], ["Sc", 0.5054, 0.6342, 0.7731], ["Sc", 0.3463, 0.4256, 0.8387], ["O", 0.8117, 0.6701, 0.9596], ["O", 0.1808, 0.8457, 0.9594], ["Sc", 0.7295, 0.2065, 0.734], ["O", 0.4104, 0.6446, 0.7386], ["B", 0.8171, 0.0238, 0.8278], ["O", 0.7162, 0.3672, 0.7465], ["O", 0.0036, 0.9827, 0.9607], ["Sc", 0.6982, 0.0123, 0.6678], ["Sc", 0.9958, 0.6613, 0.8275], ["O", 0.6394, 0.3329, 0.9585], ["Sc", 0.7015, 0.0337, 0.9389], ["Sc", 0.4979, 0.1703, 0.6703], ["Sc", 0.4024, 0.7745, 0.8357], ["Sc", 0.3301, 0.4824, 0.9399], ["Sc", 0.4329, 0.1588, 0.828], ["O", 0.809, 0.6541, 0.7513], ["O", 0.346, 0.5155, 0.6942], ["O", 0.3469, 0.6609, 0.9606], ["Sc", 0.1059, 0.0648, 0.8272], ["O", 0.5098, 0.3472, 0.6895], ["O", 0.6874, 0.8559, 0.6427], ["O", 0.912, 0.2594, 0.7084], ["O", 0.7391, 0.4653, 0.9048], ["Sc", 0.013, 0.357, 0.9413], ["O", 0.3366, 0.9776, 0.6888], ["B", 0.2293, 0.1843, 0.7245], ["O", 0.7293, 0.2438, 0.8498], ["O", 0.2266, 0.7576, 0.9011], ["Sc", 0.3722, 0.8955, 0.7269], ["O", 0.4504, 0.9929, 0.8473], ["O", 0.8269, 0.1693, 0.6436], ["O", 0.9955, 0.8394, 0.9087], ["O", 0.8248, 0.0033, 0.9117], ["O", 0.8971, 0.9922, 0.8101], ["O", 0.2219, 0.0323, 0.8533], ["O", 0.8208, 0.665, 0.639], ["O", 0.6937, 0.6393, 0.8034], ["Sc", 0.1588, 0.9995, 0.936], ["O", 0.3326, 0.166, 0.6453], ["Sc", 0.9848, 0.1489, 0.8889], ["O", 0.4952, 0.4989, 0.9613], ["Sc", 0.7991, 0.3448, 0.8861], ["O", 0.0377, 0.8491, 0.8027], ["O", 0.646, 0.135, 0.9051], ["O", 0.5599, 0.0097, 0.7431], ["O", 0.6982, 0.6834, 0.9074], ["O", 0.6662, 0.3214, 0.6424], ["Sc", 0.8567, 0.8215, 0.7835], ["B", 0.165, 0.494, 0.6445], ["B", 0.3717, 0.6276, 0.7106], ["O", 0.7955, 0.4611, 0.6899], ["O", 0.1864, 0.5161, 0.9172], ["O", 0.5316, 0.4599, 0.7561], ["O", 0.4346, 0.3064, 0.8497], ["O", 0.7924, 0.1703, 0.7718], ["O", 0.3344, 0.148, 0.9593], ["Sc", 0.8398, 0.8261, 0.6629], ["O", 0.3056, 0.1364, 0.7382], ["O", 0.3587, 0.7403, 0.6985], ["Sc", 0.4987, 0.1537, 0.9378], ["O", 0.6561, 0.1551, 0.6894], ["Sc", 0.3272, 0.8222, 0.6617], ["Sc", 0.3058, 0.2269, 0.8855], ["Sc", 0.8634, 0.6622, 0.8895], ["O", 0.9589, 0.5527, 0.8683], ["O", 0.0095, 0.982, 0.6417], ["O", 0.6887, 0.8654, 0.9596], ["O", 0.1988, 0.7379, 0.8425]]}, "structure_after_r2scan": {"lattice_angstrom": [[9.567, 5.524, 0.0], [-9.567, 5.524, 0.0], [0.0, 0.0, 46.522]], "sites_fractional": [["Ga", 0.0004, 0.4981, 0.6028], ["Ga", 0.1646, 0.8329, 0.6029], ["Ga", 0.0009, 0.9984, 0.6034], ["Ga", 0.1671, 0.3321, 0.6023], ["Ga", 0.3304, 0.6615, 0.6006], ["Ga", 0.3346, 0.1663, 0.6054], ["Ga", 0.5001, 0.4985, 0.6026], ["Ga", 0.6679, 0.8328, 0.6037], ["Ga", 0.501, 0.998, 0.6034], ["Ga", 0.6648, 0.3275, 0.6029], ["Ga", 0.8338, 0.6671, 0.6008], ["Ga", 0.8342, 0.165, 0.6041], ["N", 0.164, 0.6655, 0.5888], ["N", 0.3349, 0.0005, 0.59], ["N", 0.1687, 0.1669, 0.5904], ["N", 0.3335, 0.4975, 0.5884], ["N", 0.4985, 0.8298, 0.5899], ["N", 0.4997, 0.3303, 0.5894], ["N", 0.6648, 0.6664, 0.5887], ["N", 0.835, 0.0001, 0.5895], ["N", 0.6668, 0.1626, 0.5894], ["N", 0.8338, 0.4965, 0.5898], ["N", 0.0011, 0.8332, 0.5883], ["N", 0.9999, 0.3313, 0.5893], ["Ga", 0.1657, 0.6668, 0.547], ["Ga", 0.3339, 0.0008, 0.5479], ["Ga", 0.1674, 0.1666, 0.5478], ["Ga", 0.3337, 0.4994, 0.5468], ["Ga", 0.5004, 0.8334, 0.5474], ["Ga", 0.4995, 0.3324, 0.5476], ["Ga", 0.6659, 0.6669, 0.5471], ["Ga", 0.8338, 0.0003, 0.5477], ["Ga", 0.6668, 0.166, 0.5475], ["Ga", 0.8334, 0.4992, 0.5474], ["Ga", 0.0006, 0.8338, 0.5469], ["Ga", 0.9996, 0.3326, 0.5473], ["N", 0.0, 0.5, 0.5335], ["N", 0.1667, 0.8333, 0.5335], ["N", 0.0, 0.0, 0.5335], ["N", 0.1667, 0.3333, 0.5335], ["N", 0.3333, 0.6667, 0.5335], ["N", 0.3333, 0.1667, 0.5335], ["N", 0.5, 0.5, 0.5335], ["N", 0.6667, 0.8333, 0.5335], ["N", 0.5, 0.0, 0.5335], ["N", 0.6667, 0.3333, 0.5335], ["N", 0.8333, 0.6667, 0.5335], ["N", 0.8333, 0.1667, 0.5335], ["Ga", 0.0, 0.5, 0.4914], ["Ga", 0.1667, 0.8333, 0.4914], ["Ga", 0.0, 0.0, 0.4914], ["Ga", 0.1667, 0.3333, 0.4914], ["Ga", 0.3333, 0.6667, 0.4914], ["Ga", 0.3333, 0.1667, 0.4914], ["Ga", 0.5, 0.5, 0.4914], ["Ga", 0.6667, 0.8333, 0.4914], ["Ga", 0.5, 0.0, 0.4914], ["Ga", 0.6667, 0.3333, 0.4914], ["Ga", 0.8333, 0.6667, 0.4914], ["Ga", 0.8333, 0.1667, 0.4914], ["N", 0.1667, 0.6667, 0.4777], ["N", 0.3333, 1.0, 0.4777], ["N", 0.1667, 0.1667, 0.4777], ["N", 0.3333, 0.5, 0.4777], ["N", 0.5, 0.8333, 0.4777], ["N", 0.5, 0.3333, 0.4777], ["N", 0.6667, 0.6667, 0.4777], ["N", 0.8333, 1.0, 0.4777], ["N", 0.6667, 0.1667, 0.4777], ["N", 0.8333, 0.5, 0.4777], ["N", 0.0, 0.8333, 0.4777], ["N", 1.0, 0.3333, 0.4777], ["Ga", 0.1667, 0.6667, 0.4356], ["Ga", 0.3333, 1.0, 0.4356], ["Ga", 0.1667, 0.1667, 0.4356], ["Ga", 0.3333, 0.5, 0.4356], ["Ga", 0.5, 0.8333, 0.4356], ["Ga", 0.5, 0.3333, 0.4356], ["Ga", 0.6667, 0.6667, 0.4356], ["Ga", 0.8333, 1.0, 0.4356], ["Ga", 0.6667, 0.1667, 0.4356], ["Ga", 0.8333, 0.5, 0.4356], ["Ga", 0.0, 0.8333, 0.4356], ["Ga", 1.0, 0.3333, 0.4356], ["N", 0.0, 0.5, 0.4219], ["N", 0.1667, 0.8333, 0.4219], ["N", 0.0, 0.0, 0.4219], ["N", 0.1667, 0.3333, 0.4219], ["N", 0.3333, 0.6667, 0.4219], ["N", 0.3333, 0.1667, 0.4219], ["N", 0.5, 0.5, 0.4219], ["N", 0.6667, 0.8333, 0.4219], ["N", 0.5, 0.0, 0.4219], ["N", 0.6667, 0.3333, 0.4219], ["N", 0.8333, 0.6667, 0.4219], ["N", 0.8333, 0.1667, 0.4219], ["Ga", 0.0, 0.5, 0.3798], ["Ga", 0.1667, 0.8333, 0.3798], ["Ga", 0.0, 0.0, 0.3798], ["Ga", 0.1667, 0.3333, 0.3798], ["Ga", 0.3333, 0.6667, 0.3798], ["Ga", 0.3333, 0.1667, 0.3798], ["Ga", 0.5, 0.5, 0.3798], ["Ga", 0.6667, 0.8333, 0.3798], ["Ga", 0.5, 0.0, 0.3798], ["Ga", 0.6667, 0.3333, 0.3798], ["Ga", 0.8333, 0.6667, 0.3798], ["Ga", 0.8333, 0.1667, 0.3798], ["N", 0.1667, 0.6667, 0.366], ["N", 0.3333, 1.0, 0.366], ["N", 0.1667, 0.1667, 0.366], ["N", 0.3333, 0.5, 0.366], ["N", 0.5, 0.8333, 0.366], ["N", 0.5, 0.3333, 0.366], ["N", 0.6667, 0.6667, 0.366], ["N", 0.8333, 1.0, 0.366], ["N", 0.6667, 0.1667, 0.366], ["N", 0.8333, 0.5, 0.366], ["N", 0.0, 0.8333, 0.366], ["N", 1.0, 0.3333, 0.366], ["H", 0.3333, 1.0, 0.3441], ["H", 0.1667, 0.1667, 0.3441], ["H", 0.3333, 0.5, 0.3441], ["H", 0.5, 0.8333, 0.3441], ["H", 0.6667, 0.6667, 0.3441], ["H", 0.6667, 0.1667, 0.3441], ["H", 0.8333, 0.5, 0.3441], ["H", 0.0, 0.8333, 0.3441], ["H", 1.0, 0.3333, 0.3441], ["Ga", 0.0005, 0.5053, 0.0005], ["Ga", 0.1681, 0.838, 0.9996], ["Ga", 0.9994, 0.9999, 1.0], ["Ga", 0.166, 0.3332, 0.0015], ["Ga", 0.3373, 0.6678, 0.0007], ["Ga", 0.3335, 0.1671, 0.9989], ["Ga", 0.4992, 0.5012, 0.0012], ["Ga", 0.6677, 0.8367, 0.9994], ["Ga", 0.5001, 0.0009, 0.9998], ["Ga", 0.6628, 0.333, 0.9987], ["Ga", 0.832, 0.6693, 0.9995], ["Ga", 0.8345, 0.1709, 0.0012], ["N", 0.1695, 0.6707, 0.0135], ["N", 0.3351, 0.002, 0.0139], ["N", 0.1669, 0.1664, 0.0135], ["N", 0.3327, 0.5001, 0.0146], ["N", 0.5017, 0.8359, 0.0137], ["N", 0.4982, 0.3335, 0.0139], ["N", 0.6658, 0.6699, 0.0139], ["N", 0.835, 0.0036, 0.0139], ["N", 0.6663, 0.1694, 0.0137], ["N", 0.8306, 0.5005, 0.0128], ["N", 0.9994, 0.8327, 0.0138], ["N", 0.0009, 0.338, 0.0142], ["Ga", 0.1673, 0.6676, 0.0555], ["Ga", 0.3337, 0.0003, 0.0555], ["Ga", 0.167, 0.1663, 0.0555], ["Ga", 0.3335, 0.5002, 0.0561], ["Ga", 0.5006, 0.834, 0.0556], ["Ga", 0.4996, 0.3329, 0.0555], ["Ga", 0.6668, 0.6675, 0.0556], ["Ga", 0.8337, 0.0002, 0.0557], ["Ga", 0.6663, 0.1673, 0.0555], ["Ga", 0.8324, 0.4999, 0.0552], ["Ga", 0.9999, 0.8329, 0.0556], ["Ga", 0.0001, 0.3341, 0.056], ["N", 0.0, 0.5, 0.0696], ["N", 0.1667, 0.8333, 0.0696], ["N", 0.0, 0.0, 0.0696], ["N", 0.1667, 0.3333, 0.0696], ["N", 0.3333, 0.6667, 0.0696], ["N", 0.3333, 0.1667, 0.0696], ["N", 0.5, 0.5, 0.0696], ["N", 0.6667, 0.8333, 0.0696], ["N", 0.5, 0.0, 0.0696], ["N", 0.6667, 0.3333, 0.0696], ["N", 0.8333, 0.6667, 0.0696], ["N", 0.8333, 0.1667, 0.0696], ["Ga", 0.0, 0.5, 0.1117], ["Ga", 0.1667, 0.8333, 0.1117], ["Ga", 0.0, 0.0, 0.1117], ["Ga", 0.1667, 0.3333, 0.1117], ["Ga", 0.3333, 0.6667, 0.1117], ["Ga", 0.3333, 0.1667, 0.1117], ["Ga", 0.5, 0.5, 0.1117], ["Ga", 0.6667, 0.8333, 0.1117], ["Ga", 0.5, 0.0, 0.1117], ["Ga", 0.6667, 0.3333, 0.1117], ["Ga", 0.8333, 0.6667, 0.1117], ["Ga", 0.8333, 0.1667, 0.1117], ["N", 0.1667, 0.6667, 0.1254], ["N", 0.3333, 1.0, 0.1254], ["N", 0.1667, 0.1667, 0.1254], ["N", 0.3333, 0.5, 0.1254], ["N", 0.5, 0.8333, 0.1254], ["N", 0.5, 0.3333, 0.1254], ["N", 0.6667, 0.6667, 0.1254], ["N", 0.8333, 1.0, 0.1254], ["N", 0.6667, 0.1667, 0.1254], ["N", 0.8333, 0.5, 0.1254], ["N", 0.0, 0.8333, 0.1254], ["N", 1.0, 0.3333, 0.1254], ["Ga", 0.1667, 0.6667, 0.1675], ["Ga", 0.3333, 1.0, 0.1675], ["Ga", 0.1667, 0.1667, 0.1675], ["Ga", 0.3333, 0.5, 0.1675], ["Ga", 0.5, 0.8333, 0.1675], ["Ga", 0.5, 0.3333, 0.1675], ["Ga", 0.6667, 0.6667, 0.1675], ["Ga", 0.8333, 1.0, 0.1675], ["Ga", 0.6667, 0.1667, 0.1675], ["Ga", 0.8333, 0.5, 0.1675], ["Ga", 0.0, 0.8333, 0.1675], ["Ga", 1.0, 0.3333, 0.1675], ["N", 0.0, 0.5, 0.1812], ["N", 0.1667, 0.8333, 0.1812], ["N", 0.0, 0.0, 0.1812], ["N", 0.1667, 0.3333, 0.1812], ["N", 0.3333, 0.6667, 0.1812], ["N", 0.3333, 0.1667, 0.1812], ["N", 0.5, 0.5, 0.1812], ["N", 0.6667, 0.8333, 0.1812], ["N", 0.5, 0.0, 0.1812], ["N", 0.6667, 0.3333, 0.1812], ["N", 0.8333, 0.6667, 0.1812], ["N", 0.8333, 0.1667, 0.1812], ["Ga", 0.0, 0.5, 0.2233], ["Ga", 0.1667, 0.8333, 0.2233], ["Ga", 0.0, 0.0, 0.2233], ["Ga", 0.1667, 0.3333, 0.2233], ["Ga", 0.3333, 0.6667, 0.2233], ["Ga", 0.3333, 0.1667, 0.2233], ["Ga", 0.5, 0.5, 0.2233], ["Ga", 0.6667, 0.8333, 0.2233], ["Ga", 0.5, 0.0, 0.2233], ["Ga", 0.6667, 0.3333, 0.2233], ["Ga", 0.8333, 0.6667, 0.2233], ["Ga", 0.8333, 0.1667, 0.2233], ["N", 0.1667, 0.6667, 0.2371], ["N", 0.3333, 1.0, 0.2371], ["N", 0.1667, 0.1667, 0.2371], ["N", 0.3333, 0.5, 0.2371], ["N", 0.5, 0.8333, 0.2371], ["N", 0.5, 0.3333, 0.2371], ["N", 0.6667, 0.6667, 0.2371], ["N", 0.8333, 1.0, 0.2371], ["N", 0.6667, 0.1667, 0.2371], ["N", 0.8333, 0.5, 0.2371], ["N", 0.0, 0.8333, 0.2371], ["N", 1.0, 0.3333, 0.2371], ["H", 0.3333, 1.0, 0.259], ["H", 0.1667, 0.1667, 0.259], ["H", 0.3333, 0.5, 0.259], ["H", 0.5, 0.8333, 0.259], ["H", 0.6667, 0.6667, 0.259], ["H", 0.6667, 0.1667, 0.259], ["H", 0.8333, 0.5, 0.259], ["H", 0.0, 0.8333, 0.259], ["H", 1.0, 0.3333, 0.259], ["O", 0.1755, 0.8403, 0.6424], ["Sc", 0.6662, 0.4815, 0.721], ["Sc", 0.6523, 0.5089, 0.9397], ["O", 0.6957, 0.8179, 0.7602], ["O", 0.0162, 0.5181, 0.9605], ["Sc", 0.3382, 0.3032, 0.7694], ["Sc", 0.9838, 0.1413, 0.7148], ["O", 0.3975, 0.4417, 0.9006], ["O", 0.6955, 0.0262, 0.8188], ["O", 0.8423, 0.1914, 0.9614], ["B", 0.6908, 0.6309, 0.8332], ["Sc", 0.1531, 0.5813, 0.8783], ["Sc", 0.1551, 0.9829, 0.6696], ["O", 0.3416, 0.0773, 0.9049], ["O", 0.5688, 0.5878, 0.8473], ["Sc", 0.1635, 0.96, 0.7671], ["Sc", 0.3484, 0.3688, 0.6707], ["O", 0.5017, 0.9837, 0.644], ["Sc", 0.8321, 0.8459, 0.9358], ["O", 0.1331, 0.1465, 0.91], ["Sc", 0.2781, 0.9173, 0.8749], ["O", 0.17, 0.2493, 0.7411], ["O", 0.5864, 0.2668, 0.8003], ["O", 0.2793, 0.629, 0.6405], ["O", 0.9891, 0.865, 0.6934], ["O", 0.0314, 0.4766, 0.6438], ["O", 0.185, 0.3796, 0.6427], ["O", 0.4827, 0.7753, 0.7974], ["O", 0.7084, 0.6546, 0.6937], ["O", 0.5361, 0.825, 0.8698], ["Sc", 0.1931, 0.6853, 0.9422], ["O", 0.819, 0.6774, 0.8462], ["O", 0.4977, 0.4835, 0.6417], ["O", 0.1611, 0.3391, 0.9616], ["O", 0.2365, 0.8466, 0.7557], ["O", 0.9455, 0.3024, 0.8992], ["O", 0.1536, 0.2365, 0.8518], ["Sc", 0.6401, 0.0374, 0.8666], ["O", 0.315, 0.5765, 0.8558], ["Sc", 0.8441, 0.3341, 0.672], ["Sc", 0.7631, 0.2633, 0.8077], ["O", 0.9827, 0.9445, 0.7516], ["O", 0.5208, 0.0155, 0.9599], ["O", 0.8437, 0.0494, 0.8558], ["Sc", 0.8315, 0.8043, 0.7238], ["O", 0.1812, 0.1663, 0.6956], ["Sc", 0.6426, 0.9535, 0.776], ["O", 0.2618, 0.1318, 0.798], ["O", 0.8141, 0.9698, 0.6972], ["O", 0.8681, 0.4825, 0.8048], ["Sc", 0.6764, 0.5027, 0.6616], ["Sc", 0.5239, 0.644, 0.8843], ["O", 0.3498, 0.4482, 0.7966], ["Sc", 0.7032, 0.469, 0.7805], ["Sc", 0.5009, 0.6304, 0.773], ["Sc", 0.3401, 0.4213, 0.8384], ["O", 0.8039, 0.6664, 0.9602], ["O", 0.1763, 0.8421, 0.9599], ["Sc", 0.7265, 0.203, 0.7337], ["O", 0.4039, 0.6491, 0.7388], ["B", 0.8098, 0.0179, 0.8279], ["O", 0.7072, 0.3598, 0.7464], ["O", 0.9991, 0.9792, 0.9609], ["Sc", 0.6947, 0.0124, 0.6675], ["Sc", 0.9917, 0.6562, 0.8279], ["O", 0.6328, 0.3303, 0.959], ["Sc", 0.6977, 0.0322, 0.939], ["Sc", 0.4962, 0.1685, 0.6707], ["Sc", 0.4, 0.773, 0.8356], ["Sc", 0.3242, 0.4802, 0.9397], ["Sc", 0.4254, 0.1541, 0.8273], ["O", 0.8027, 0.6463, 0.7513], ["O", 0.3428, 0.5088, 0.6955], ["O", 0.3398, 0.6572, 0.9609], ["Sc", 0.0989, 0.0595, 0.827], ["O", 0.5074, 0.3461, 0.6896], ["O", 0.6854, 0.8559, 0.643], ["O", 0.9123, 0.2634, 0.7075], ["O", 0.7365, 0.4625, 0.9055], ["Sc", 0.0085, 0.3541, 0.9414], ["O", 0.3356, 0.9737, 0.6894], ["B", 0.2224, 0.1814, 0.7243], ["O", 0.7292, 0.2413, 0.85], ["O", 0.2246, 0.7571, 0.9011], ["Sc", 0.3718, 0.8836, 0.7273], ["O", 0.4464, 0.9916, 0.8474], ["O", 0.8263, 0.1702, 0.6437], ["O", 0.9889, 0.8332, 0.9095], ["O", 0.8198, 0.9994, 0.912], ["O", 0.8867, 0.9807, 0.8107], ["O", 0.2141, 0.0286, 0.8534], ["O", 0.8206, 0.6669, 0.6396], ["O", 0.6865, 0.6303, 0.8034], ["Sc", 0.154, 0.9958, 0.9361], ["O", 0.3312, 0.1655, 0.6456], ["Sc", 0.9782, 0.1441, 0.8888], ["O", 0.4885, 0.4962, 0.9614], ["Sc", 0.7955, 0.3422, 0.8863], ["O", 0.0356, 0.8439, 0.8035], ["O", 0.6402, 0.1325, 0.9053], ["O", 0.5594, 0.0042, 0.743], ["O", 0.6913, 0.6785, 0.9078], ["O", 0.6645, 0.3211, 0.6427], ["Sc", 0.8542, 0.8126, 0.784], ["B", 0.1658, 0.4946, 0.6444], ["B", 0.3683, 0.6244, 0.7105], ["O", 0.7924, 0.4596, 0.6902], ["O", 0.1803, 0.5135, 0.9171], ["O", 0.5245, 0.455, 0.7562], ["O", 0.428, 0.3013, 0.8493], ["O", 0.7922, 0.1678, 0.7713], ["O", 0.3296, 0.1435, 0.9596], ["Sc", 0.8376, 0.8273, 0.6636], ["O", 0.2978, 0.1336, 0.7382], ["O", 0.3569, 0.7349, 0.6971], ["Sc", 0.4947, 0.1515, 0.9377], ["O", 0.6548, 0.1547, 0.6895], ["Sc", 0.3256, 0.8221, 0.6615], ["Sc", 0.2985, 0.2224, 0.8852], ["Sc", 0.8563, 0.658, 0.8895], ["O", 0.9557, 0.551, 0.8689], ["O", 0.0078, 0.983, 0.6424], ["O", 0.6858, 0.8654, 0.9603], ["O", 0.1952, 0.7347, 0.8428]]}, "definitions": "The barrier for holes is the channel's valence edge less the insulator's, and that for electrons is the insulator's conduction edge less the channel's. By our own rule, the glass's valence edge passes over one filled level for every 20 anions, which in oxides usually puts it 0.2 to 0.7 eV under the highest, and with nitrogen can put it further. Its conduction edge passes over up to as many empty levels that are spread over fewer than ten atoms.", "run_times": ["r²SCAN and HSE06 on the channel's crystal (4 atoms): 11 s on 16 vCPUs (Intel Xeon).", "melt, quench and vibrations of the glass with PET-MAD, 6 runs (105 atoms): 1,580 to 1,895 s each on 4 vCPUs (AMD EPYC).", "r²SCAN relaxation of the glass in the DFT code, 6 runs (105 atoms): 182 to 604 s each on 16 vCPUs (AMD EPYC, Intel Xeon).", "levels of the glass in the DFT code, once with HSE06 and twice with dielectric-dependent PBE0, 6 runs (105 atoms): 257 to 541 s each on 16 vCPUs (AMD EPYC, Intel Xeon).", "melt and quench of the insulator on the channel with PET-MAD, 10 runs (292 atoms): 685 to 6,775 s each on 16 vCPUs (AMD EPYC, Intel Xeon).", "r²SCAN relaxation of the stack in the DFT code, 10 runs (382 atoms): 369 to 1,511 s each on 16 vCPUs (AMD EPYC, Intel Xeon)."]}